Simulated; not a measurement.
{"formula": "SnO2", "space_group": "Pa-3", "property": "Mössbauer parameters", "of": {"nucleus": "119Sn"}, "method": {"name": "r²SCAN", "program": "dft", "known_error": "In our tests its isomer shifts missed 27 measured ones by 0.12 mm/s on average, and its splittings were typically a quarter off, and too large for tin(II)."}, "notes": ["The parameters are for atoms at rest. Velocities are for the γ ray of 23.87 keV. The splitting has the sign of eQVzz, for the excited level's tabulated quadrupole moment Q of −132 mb (Stone, IAEA, INDC(NDS)-0833, 2021).", "The isomer shift is against CaSnO₃ or SnO₂, from the density at the nucleus by a straight line that is fitted to the measured shifts of 27 sites. How well it ranks similar crystals hasn't been tested.", "Spin–orbit coupling is left out, which can move the gradients at and beside Sn. In our tests it moved some heavy elements' by next to nothing, and Bi's in Bi₂Se₃ by over half.", "The remaining notes are on the crystal's structure and ground state.", "The gap of an oxide of Zn, Cd, In or tetravalent Sn in r²SCAN is often half the real one."], "structure": {"cell": {"a": 5.101}, "sites": [["Sn", "4a", 0, 0, 0], ["O", "8c", 0.3397, 0.3397, 0.3397]], "relaxed_in": "r²SCAN", "starting_structure": "a calculated one from the Materials Project"}, "values": {"sites": {"Sn": {"isomer_shift_mm_per_s": 0.11, "quadrupole_splitting_mm_per_s": -0.89, "Vzz_1e21_V_per_m2": 10.7, "asymmetry": 0, "Vzz_axis": "along ⟨111⟩"}}}, "ground_state": {"method": "r²SCAN", "program": "dft", "energy_above_hull_meV_per_atom": 99, "magnetic_order": "none"}, "notes_on_the_results": {"notes": ["By Löwdin's projections, Sn's valence shell holds 0.83 s and 1.44 p electrons, of which the p orbital along the axis of Vzz holds 0.45 electrons, and the two across it 0.50 each on average. These counts move charge from anions to cations, so they compare only between sites with like neighbours, and to about 0.03 electron. In our tests an imbalance of under 0.2 electron followed the gradient poorly. In a few test crystals an s electron was worth about +3.6 mm/s of shift, and a p electron −0.4.", "The remaining notes are on the crystal's structure and ground state.", "The crystal lies 99 meV per atom above another structure of this formula, one from the Materials Project in space group P4_2/mnm."]}, "run_times": {"this_property": ["r²SCAN single point with electric field gradients (12 atoms, 250 k-points): 4 s on 4 vCPUs (AMD EPYC).", "r²SCAN single point (12 atoms, 250 k-points): 5 s on 4 vCPUs (AMD EPYC).", "Together these used 36 vCPU-seconds."]}}